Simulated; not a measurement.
{"formula": "MoF5", "space_group": "C2/c", "property": "magnetic ordering temperature, exchange couplings and magnons", "method": {"name": "r²SCAN+U+rVV10 (U = 2.7 eV on Mo) fit to collinear orders' energies, with a classical Monte Carlo", "program": "The DFT code and UppASD 6.0.2", "known_error": "On oxides and fluorides with a U it was mostly too low, and came within a quarter of the measured ordering temperature for 7 of 9 in our first test but only 1 of 11 in a second, where it gave 0.1 to 2 times the measured one, and it was far too high for a ferromagnetic iodide."}, "notes": ["These values belong to the calculated collinear order, which may well not be the real one, and another order would have others.", "The couplings are from the energies of collinear orders, with the relaxed crystal held. 16 runs were made, in cells of up to 24 atoms. The k-meshes have 30 to 60 points.", "The model leaves out anisotropy, which can hold a collinear order against a small gain.", "The Curie–Weiss temperature is much rougher than an ordering temperature, and can have the wrong sign where couplings compete.", "A coupling's neighbours are the number of such pairs that an atom of its first site has, on average.", "With the same couplings, quantum spins S would have mean-field and Curie–Weiss temperatures (S + 1)/S times as large as these classical ones.", "With a U the couplings and magnons may still be too strong. Classical spins order too low, which can hide that in the temperature.", "The remaining notes are on the crystal's structure and ground state.", "r²SCAN+U+rVV10 can choose the wrong magnetic order, or give one to a crystal that really has none.", "A U can give moments to a compound with one d electron that really has none, as it does the metal SrVO₃, and VO₂, whose ions really pair."], "caution": "The crystal's structure or ground state is in some doubt; see the notes after the results.", "values": {"curie_temperature_K": null, "mean_field_temperature_K": null, "curie_weiss_temperature_K": 5.2, "model_keeps_the_order": false, "magnon_bandwidth_meV": null, "mean_spins_with_what_they_induce_μB": {"Mo": 1.0}, "chief_couplings": [{"pair": "Mo–Mo", "distance_Å": 3.74, "neighbours": 2, "J_meV": 0.71}, {"pair": "Mo–Mo", "distance_Å": 4.8, "neighbours": 2, "J_meV": -0.05}, {"pair": "Mo–Mo", "distance_Å": 5.32, "neighbours": 4, "J_meV": 0.01}, {"pair": "Mo–Mo", "distance_Å": 5.35, "neighbours": 2, "J_meV": 0.03}, {"pair": "Mo–Mo", "distance_Å": 5.35, "neighbours": 2, "J_meV": 0.01}, {"pair": "Mo–Mo", "distance_Å": 6.09, "neighbours": 4, "J_meV": 0.01}, {"pair": "Mo–Mo", "distance_Å": 7.48, "neighbours": 2, "J_meV": -0.06}]}, "structure": {"cell": {"a": 9.556, "b": 4.802, "c": 7.48, "beta": 113.54}, "sites": [["Mo", "4a", 0, 0, 0], ["F", "4e", 0, 0.1569, 0.25], ["F", "8f", 0.0955, 0.3145, 0.9587], ["F", "8f", 0.1918, 0.1419, 0.6371]], "relaxed_in": "r²SCAN+U+rVV10 (U = 2.7 eV on Mo)", "starting_structure": "a calculated one from the Materials Project"}, "ground_state": {"method": "r²SCAN+U+rVV10", "program": "dft", "energy_above_hull_meV_per_atom": 53, "magnetic_order": "ferromagnetic", "kind_of_order_is_decided_in_this_method": false}, "notes_on_the_results": {"notes": ["They are fitted to E = −Σ J e·e over pairs of unit vectors, so a positive J favours parallel spins. There are 7 couplings, out to 7.5 Å, which take in those of longer bonds. The fit has no separate term for 2 bonds within that reach, the shortest at 7.48 Å, so their couplings are either missing or taken in by others. The fit misses the energies by 0.00 meV per spin, where those energies span 1.5 meV per spin.", "All of one atom's couplings add up to: Mo +1.34 meV.", "Cooled in UppASD, the model ends in a spiral with a period of about 12 Å, 0.03 meV per spin below this order. That gain is 4.4% of the cooled state's energy. In that state the Mo–Mo pairs at 4.80 Å that are parallel in this order have a mean cosine of −0.77, and the Mo–Mo pairs at 5.35 Å that are parallel in this order have a mean cosine of +0.34.", "In a classical Monte Carlo (UppASD) the cooled state orders at 1.4 K, against 5.4 K in mean field. Since that state isn't the collinear order that was calculated, neither of its temperatures is given as a value.", "The remaining notes are on the crystal's structure and ground state.", "The crystal's relaxation moved far from the starting structure.", "The crystal lies 53 meV per atom above another structure of this formula, one from the Materials Project in space group C2/m.", "The magnetic order is undecided, since the lowest states are too close to rank with confidence.", "The gap in r²SCAN+U+rVV10 may be too narrow, but a U on Mo or W can also open a gap in a crystal that is really a metal."]}, "run_times": {"this_property": ["r²SCAN+U+rVV10 single point, 15 runs (spin-polarised): from 6 s (12 atoms, 60 k-points) to 18 s (24 atoms, 36 k-points) on 16 vCPUs, summing to 2.5 min.", "r²SCAN+U+rVV10 single point (12 atoms, 60 k-points, spin-polarised): 14 s on 4 vCPUs (Intel Xeon).", "UppASD, classical Heisenberg Monte Carlo temperature scan with the model's ground state (2 spins and 18 couplings per cell, supercells of some thousands of spins): 73 s on 16 vCPUs (AMD EPYC).", "Together these used 60 vCPU-minutes."]}}